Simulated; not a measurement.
{"material": "amorphous Al₀.₆Sc₀.₄O₀.₉₁N₀.₃₉ on monolayer WSe₂", "family": "amorphous insulators on monolayer channels", "design": {"channel": "WSe2", "host": "Al", "guest": "Sc", "share": 0.4, "nitrogen": 0.3}, "what": "one cell of amorphous Al₀.₆Sc₀.₄O₀.₉₁N₀.₃₉", "formula": "Al31Sc21N20O48", "method": "Quenched from the melt with the learned potential PET-MAD, which also gave the vibrations, and relaxed with its cell in r²SCAN (our DFT code). The gap with vibrations is from one snapshot, so its difference from the gap at rest is noisy. A gap is at Γ. It passes over one filled level for every 20 anions, and up to as many empty ones that are spread over fewer than ten atoms. Our DFT code is version 0.2.0, and VASP is version 6.6.1, in our patched build r10. PET-MAD gives forces in two ways, as the gradient of its energy and by a quicker direct prediction, which needn't agree with it. This cell was quenched with the gradient, and the glasses in the method's own check against measurements with the direct forces. The optical permittivity is from r²SCAN in VASP.", "check_against_measurements": {"summary": "This method failed its check, against 20 barriers for holes by photoemission on MoS₂ and WS₂ of one or more layers. A change of insulator was 1.31 eV off (root mean square), where 0.5 was allowed and predicting no change gives 1.28. The values were 1.0 eV off, and the worst, one each of TiO₂ and ZnO, 2.5 eV. Three changes of channel on silica were 0.95 eV off, against 0.57. Six conduction edges by internal photoemission were from 0.4 eV too low to 1.4 eV too high. These figures are from before hydrogen was tethered to the anions in the melt. The channel's gap, which the barrier for electrons subtracts, is unchecked, as are the density, the permittivity and the bonds.", "properties": {}}, "caveats": ["By our own rule, a cell is partly crystallised if its cations' strongest Bragg peak is over half a perfect crystal's. Glassy ones have 0.15 to 0.4 of it, and some lie between.", "The hybrid's gaps of these glasses can miss those of real films by about 2 eV either way. Silica's is 9.9 eV against a measured 8.9 (Afanas'ev and Stesmans, 2000)."], "quench_ps": 13.8, "partly_crystallised": false, "density_g_cm3": 3.209, "optical_permittivity_zz": 3.844, "gap_ev": {"r2scan": 3.21, "hse06": 4.111, "dielectric_dependent_pbe0": 4.932, "dielectric_dependent_pbe0_with_vibrations": 4.764}, "cations": {"Al": {"anions_around": 4.194, "median_bond_angstrom": 1.827}, "Sc": {"anions_around": 5.524, "median_bond_angstrom": 2.139}}, "largest_force_left_ev_angstrom": 0.027, "structure_from_learned_potential": {"lattice_angstrom": [[11.365, 0.0, 0.0], [0.0, 11.365, 0.0], [0.0, 0.0, 11.365]], "sites_fractional": [["O", 0.3306, 0.4525, 0.6463], ["N", 0.4408, 0.3971, 0.8575], ["Sc", 0.7225, 0.9758, 0.7596], ["N", 0.5522, 0.0507, 0.7054], ["O", 0.9166, 0.4823, 0.7072], ["Al", 0.8343, 0.4508, 0.353], ["Al", 0.0753, 0.6836, 0.7653], ["O", 0.1282, 0.4191, 0.125], ["O", 0.4015, 0.7079, 0.2225], ["Sc", 0.1337, 0.4554, 0.3056], ["O", 0.0793, 0.277, 0.2997], ["O", 0.7435, 0.5881, 0.8451], ["Al", 0.4808, 0.7023, 0.5738], ["O", 0.1504, 0.3421, 0.7449], ["Al", 0.7401, 0.9152, 0.2474], ["O", 0.5227, 0.6244, 0.4483], ["Al", 0.7743, 0.2877, 0.5871], ["O", 0.1745, 0.1147, 0.1071], ["O", 0.7539, 0.6301, 0.5702], ["Al", 0.9269, 0.8284, 0.6722], ["Al", 0.3968, 0.3028, 0.2548], ["Sc", 0.1501, 0.6398, 0.5112], ["Al", 0.3369, 0.0447, 0.3989], ["Al", 0.8596, 0.228, 0.8373], ["Al", 0.2777, 0.8509, 0.4917], ["N", 0.724, 0.0743, 0.2941], ["N", 0.891, 0.2251, 0.6818], ["N", 0.8513, 0.4021, 0.5035], ["Al", 0.8105, 0.1854, 0.2113], ["O", 0.6668, 0.466, 0.0575], ["Sc", 0.661, 0.0818, 0.011], ["O", 0.3457, 0.2221, 0.6473], ["O", 0.1348, 0.8177, 0.4401], ["Sc", 0.0789, 0.566, 0.0448], ["O", 0.6984, 0.1719, 0.5096], ["Al", 0.468, 0.8431, 0.2559], ["Sc", 0.386, 0.5698, 0.7712], ["N", 0.1196, 0.0811, 0.7545], ["N", 0.2873, 0.9084, 0.8809], ["O", 0.9065, 0.598, 0.3839], ["Al", 0.9917, 0.1021, 0.6488], ["Al", 0.9347, 0.0801, 0.9866], ["Al", 0.1256, 0.2204, 0.8436], ["Al", 0.2283, 0.1093, 0.6331], ["O", 0.0466, 0.6411, 0.2002], ["Sc", 0.7119, 0.6885, 0.3668], ["O", 0.489, 0.9355, 0.1293], ["O", 0.3721, 0.2605, 0.1073], ["O", 0.5899, 0.7038, 0.0595], ["O", 0.8373, 0.3454, 0.2293], ["Al", 0.6995, 0.674, 0.7163], ["O", 0.3057, 0.3792, 0.3639], ["Sc", 0.2432, 0.3553, 0.5292], ["Al", 0.5929, 0.8537, 0.0424], ["Sc", 0.3969, 0.5619, 0.3363], ["O", 0.9669, 0.0619, 0.3927], ["N", 0.5506, 0.6063, 0.6907], ["O", 0.5458, 0.8389, 0.5733], ["O", 0.7776, 0.3552, 0.8787], ["N", 0.4471, 0.4682, 0.1967], ["Al", 0.79, 0.3704, 0.0408], ["Al", 0.8855, 0.5123, 0.8548], ["O", 0.2257, 0.61, 0.342], ["Sc", 0.4433, 0.9986, 0.849], ["O", 0.8003, 0.6883, 0.1927], ["O", 0.0445, 0.8377, 0.7809], ["O", 0.7204, 0.2327, 0.0868], ["N", 0.2342, 0.6651, 0.045], ["O", 0.5471, 0.2757, 0.3159], ["O", 0.0061, 0.6114, 0.8813], ["Sc", 0.2099, 0.7425, 0.2034], ["O", 0.4233, 0.6758, 0.9056], ["N", 0.3136, 0.9895, 0.565], ["N", 0.798, 0.083, 0.8927], ["Al", 0.1203, 0.9684, 0.1171], ["Al", 0.4067, 0.273, 0.9612], ["O", 0.6163, 0.8286, 0.2993], ["O", 0.3733, 0.892, 0.3683], ["Al", 0.9016, 0.5644, 0.5585], ["O", 0.9303, 0.1185, 0.1396], ["O", 0.2596, 0.9095, 0.1462], ["N", 0.1056, 0.4654, 0.4977], ["O", 0.1778, 0.0345, 0.3635], ["Sc", 0.4235, 0.6072, 0.072], ["Al", 0.0508, 0.9277, 0.363], ["Al", 0.2851, 0.7486, 0.9127], ["O", 0.487, 0.1327, 0.9625], ["Sc", 0.7426, 0.6222, 0.0436], ["Al", 0.134, 0.9475, 0.8468], ["Al", 0.9319, 0.7208, 0.2709], ["Al", 0.313, 0.3357, 0.7592], ["N", 0.854, 0.8481, 0.3568], ["O", 0.7795, 0.8047, 0.7398], ["N", 0.6358, 0.3526, 0.6513], ["Sc", 0.636, 0.4975, 0.5298], ["Al", 0.4801, 0.9743, 0.5816], ["O", 0.323, 0.7165, 0.556], ["N", 0.1148, 0.196, 0.548], ["Al", 0.611, 0.1497, 0.3782], ["N", 0.9943, 0.2287, 0.9377], ["N", 0.6845, 0.5089, 0.3478], ["O", 0.0475, 0.8709, 0.2175], ["Sc", 0.0713, 0.253, 0.121], ["O", 0.5951, 0.9238, 0.904], ["Al", 0.0878, 0.1593, 0.3958], ["Sc", 0.6129, 0.4128, 0.2198], ["O", 0.8908, 0.49, 0.0168], ["O", 0.4948, 0.0843, 0.4642], ["Sc", 0.0092, 0.3579, 0.6208], ["Sc", 0.5336, 0.205, 0.6208], ["O", 0.7241, 0.9252, 0.0925], ["O", 0.2781, 0.2296, 0.8831], ["Sc", 0.349, 0.0703, 0.1214], ["Sc", 0.8205, 0.0026, 0.4575], ["Sc", 0.6183, 0.4372, 0.8084], ["O", 0.0426, 0.9669, 0.98], ["O", 0.3645, 0.1419, 0.2842], ["O", 0.2268, 0.665, 0.7854], ["N", 0.8873, 0.9778, 0.6257], ["N", 0.9999, 0.6874, 0.6175]]}, "structure_after_r2scan": {"lattice_angstrom": [[11.128, 0.067, -0.067], [0.067, 11.319, 0.135], [-0.067, 0.135, 11.621]], "sites_fractional": [["O", 0.326, 0.4524, 0.6423], ["N", 0.4365, 0.3944, 0.8521], ["Sc", 0.7178, 0.977, 0.7678], ["N", 0.5473, 0.0517, 0.7072], ["O", 0.9244, 0.4847, 0.713], ["Al", 0.8307, 0.4502, 0.3655], ["Al", 0.0726, 0.6847, 0.7669], ["O", 0.133, 0.4211, 0.1252], ["O", 0.4074, 0.7063, 0.2238], ["Sc", 0.1346, 0.4596, 0.3012], ["O", 0.0832, 0.2781, 0.2958], ["O", 0.7425, 0.588, 0.8423], ["Al", 0.4805, 0.7037, 0.5741], ["O", 0.1504, 0.3375, 0.7438], ["Al", 0.7431, 0.9161, 0.2469], ["O", 0.5253, 0.6315, 0.4514], ["Al", 0.7704, 0.2847, 0.5884], ["O", 0.177, 0.111, 0.1056], ["O", 0.7537, 0.6373, 0.5729], ["Al", 0.9246, 0.8307, 0.6709], ["Al", 0.3966, 0.3065, 0.2494], ["Sc", 0.1507, 0.6388, 0.5107], ["Al", 0.3364, 0.0445, 0.396], ["Al", 0.8606, 0.2268, 0.8358], ["Al", 0.2734, 0.8517, 0.487], ["N", 0.7188, 0.0729, 0.2911], ["N", 0.8891, 0.224, 0.6836], ["N", 0.8404, 0.4113, 0.5166], ["Al", 0.8129, 0.1869, 0.2182], ["O", 0.6622, 0.4712, 0.0576], ["Sc", 0.6653, 0.0848, 0.0176], ["O", 0.3435, 0.2209, 0.6424], ["O", 0.13, 0.8145, 0.4333], ["Sc", 0.0809, 0.5696, 0.0474], ["O", 0.7009, 0.1715, 0.505], ["Al", 0.4663, 0.8454, 0.2544], ["Sc", 0.3805, 0.5684, 0.7686], ["N", 0.1202, 0.0782, 0.751], ["N", 0.2909, 0.9049, 0.8808], ["O", 0.9023, 0.5989, 0.3876], ["Al", 0.9894, 0.1013, 0.6464], ["Al", 0.9384, 0.0824, 0.9896], ["Al", 0.1283, 0.2137, 0.8406], ["Al", 0.2262, 0.1067, 0.629], ["O", 0.0511, 0.6311, 0.208], ["Sc", 0.7107, 0.6881, 0.3713], ["O", 0.4953, 0.9402, 0.1311], ["O", 0.3649, 0.2656, 0.104], ["O", 0.5916, 0.7085, 0.058], ["O", 0.829, 0.3369, 0.2611], ["Al", 0.6969, 0.6767, 0.7156], ["O", 0.3091, 0.3786, 0.3634], ["Sc", 0.2429, 0.3542, 0.5241], ["Al", 0.5969, 0.8586, 0.0449], ["Sc", 0.4073, 0.5591, 0.3357], ["O", 0.9596, 0.066, 0.3856], ["N", 0.5493, 0.6025, 0.6891], ["O", 0.5495, 0.8388, 0.5805], ["O", 0.7658, 0.3489, 0.8721], ["N", 0.4485, 0.4667, 0.1956], ["Al", 0.7766, 0.3704, 0.0223], ["Al", 0.8883, 0.5164, 0.8542], ["O", 0.233, 0.6087, 0.3472], ["Sc", 0.4379, 0.01, 0.853], ["O", 0.804, 0.684, 0.1893], ["O", 0.0402, 0.8387, 0.7819], ["O", 0.7228, 0.24, 0.0918], ["N", 0.236, 0.6688, 0.0487], ["O", 0.5473, 0.2779, 0.3152], ["O", 0.0042, 0.6174, 0.8864], ["Sc", 0.2145, 0.7402, 0.2077], ["O", 0.4251, 0.6613, 0.9057], ["N", 0.3102, 0.9885, 0.5597], ["N", 0.7983, 0.0842, 0.8959], ["Al", 0.1274, 0.9634, 0.1145], ["Al", 0.4049, 0.2747, 0.9608], ["O", 0.6187, 0.829, 0.2988], ["O", 0.3756, 0.8907, 0.3697], ["Al", 0.9024, 0.5682, 0.5635], ["O", 0.9308, 0.1237, 0.138], ["O", 0.2698, 0.9072, 0.1515], ["N", 0.0998, 0.4654, 0.495], ["O", 0.1748, 0.0333, 0.3606], ["Sc", 0.4303, 0.6072, 0.0753], ["Al", 0.0398, 0.9253, 0.3546], ["Al", 0.2888, 0.7445, 0.9135], ["O", 0.4909, 0.1364, 0.971], ["Sc", 0.7458, 0.6243, 0.0423], ["Al", 0.1334, 0.9452, 0.8464], ["Al", 0.9332, 0.7157, 0.2717], ["Al", 0.3143, 0.3319, 0.7535], ["N", 0.8627, 0.8495, 0.3525], ["O", 0.7771, 0.8069, 0.7409], ["N", 0.6285, 0.3491, 0.6482], ["Sc", 0.6395, 0.4984, 0.5331], ["Al", 0.4777, 0.973, 0.5848], ["O", 0.3202, 0.7187, 0.5594], ["N", 0.1096, 0.1946, 0.544], ["Al", 0.6088, 0.1495, 0.3768], ["N", 0.9986, 0.2281, 0.9347], ["N", 0.6773, 0.5116, 0.3512], ["O", 0.0508, 0.8673, 0.2124], ["Sc", 0.0774, 0.2541, 0.1196], ["O", 0.5946, 0.9307, 0.9088], ["Al", 0.0849, 0.1592, 0.3932], ["Sc", 0.6226, 0.4107, 0.2217], ["O", 0.8893, 0.48, 0.0108], ["O", 0.4946, 0.0831, 0.4654], ["Sc", 0.0085, 0.3579, 0.6223], ["Sc", 0.5299, 0.2032, 0.6128], ["O", 0.7319, 0.9251, 0.0947], ["O", 0.2859, 0.2157, 0.8759], ["Sc", 0.3552, 0.0746, 0.1243], ["Sc", 0.8161, 0.0027, 0.4561], ["Sc", 0.6127, 0.4386, 0.7987], ["O", 0.0469, 0.9661, 0.98], ["O", 0.3688, 0.1419, 0.2819], ["O", 0.2253, 0.664, 0.791], ["N", 0.8846, 0.9795, 0.6198], ["N", 0.0021, 0.69, 0.6193]]}, "run_times": ["r²SCAN and HSE06 on the channel in our DFT code, 2 runs (3 to 12 atoms): 24 to 45 s each on 16 vCPUs (AMD EPYC, Intel Xeon).", "melt and quench of the film with PET-MAD, 16 runs (150 atoms): 1,250 to 2,654 s each on 4 vCPUs (AMD EPYC, Intel Xeon).", "relaxation of the sheet on the film with PET-MAD and D3, 16 runs (186 atoms): 527 to 788 s each on 4 vCPUs (AMD EPYC).", "r²SCAN+rVV10 relaxation of the stack in our DFT code, 16 runs (186 atoms): 102 to 157 s each on 16 vCPUs (AMD EPYC).", "melt, quench and vibrations of the glass with PET-MAD, on its energy's gradient, 6 runs (120 atoms): 4,163 to 4,284 s each on 4 vCPUs (AMD EPYC).", "r²SCAN relaxation of the glass in our DFT code, 6 runs (120 atoms): 93 to 362 s each on 16 vCPUs (AMD EPYC, Intel Xeon).", "levels of the glass in our DFT code, once with HSE06 and twice with dielectric-dependent PBE0, 6 runs (120 atoms): 163 to 599 s each on 16 vCPUs (AMD EPYC, Intel Xeon)."]}